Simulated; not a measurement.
{"formula": "FeSi2", "space_group": "P4/mmm", "property": "phonon spectrum", "method": {"name": "harmonic phonons by finite displacements in r²SCAN", "program": "The DFT code for the forces and phonopy 4.13 for the interpolation, with our own scripts for the force constants and sums", "known_error": "In our tests on crystals that r²SCAN makes magnetic metals, the highest optical frequency at Γ, without any longitudinal shift, was typically 4% from the measured one and at worst 19% (12 crystals), but it gave a stable ferromagnet (hcp Co) a large imaginary mode in two programs."}, "notes": ["Those differ slightly, which adds to the error of any difference between the runs, and can by itself fail a check.", "The force constants are from frozen waves at 10 distinct wavevectors, on a superlattice that is at least 10 Å across.", "The electrons are smeared by 0.15 eV, which weakens any anomaly that comes from the Fermi surface.", "The sums over the modes are given whether or not the crystal survives to each temperature, and leave out anharmonicity, thermal expansion, the electrons' part and the spins' part.", "The k-points can move a metal's low modes far: in our tests a denser mesh raised one by half in one metal, and made a large imaginary one real in another.", "The spectrum is that of this magnetic state, and weak moments that the real metal lacks could hide an instability.", "An instability that the Fermi surface causes between the calculated wavevectors could be missed, as could a weak one to a uniform strain.", "The Debye temperature is that of a Debye spectrum with the same mean frequency, and can lie far from the usual one, which rests on the sound waves.", "The dispersion's lines are in the reciprocal axes of the conventional cell, and run from Γ up to the wave that doubles the primitive cell. A point with * is interpolated, which is least sure for the lowest branches, and can make a real mode imaginary.", "The remaining notes are on the crystal's structure and ground state.", "A real form can lie above another if it is made at high pressure or temperature. DFT can also misrank two forms, as r²SCAN puts rutile above anatase, and hcp Co above bcc.", "r²SCAN puts the magnetic metals Cr, Fe and Co too low in energy beside many of their compounds, so one that has been made can seem unstable, most of all where that element is among its competing phases."], "caution": "The crystal's structure or ground state is in some doubt; see the notes after the results.", "structure": {"cell": {"a": 2.684, "c": 5.102}, "sites": [["Fe", "1a", 0, 0, 0], ["Si", "2h", 0.5, 0.5, 0.2708]], "relaxed_in": "r²SCAN", "starting_structure": "a calculated one from the Materials Project"}, "values": {"has_imaginary_modes": false, "highest_frequency_cm-1": 557, "optical_frequencies_at_gamma_cm-1": [240, 240, 295, 295, 371, 557], "frequencies_at_zone_boundary_cm-1": {"Z": [115, 115, 235, 235, 241, 288, 288, 333, 539], "A": [146, 279, 279, 325, 325, 340, 396, 396, 512], "R": [172, 221, 229, 259, 271, 366, 369, 423, 510], "X": [184, 211, 241, 246, 299, 359, 363, 369, 536], "M": [193, 290, 290, 301, 314, 314, 396, 396, 526]}, "dispersion_cm-1": {"(ζ, 0, 0)": {"ζ = 0": [0, 0, 0, 240, 240, 295, 295, 371, 557], "ζ = 1/8*": [76, 81, 125, 241, 267, 288, 290, 361, 550], "ζ = 1/4*": [143, 144, 238, 241, 271, 304, 318, 335, 537], "ζ = 3/8*": [177, 191, 241, 255, 309, 328, 341, 356, 533], "ζ = 1/2": [184, 211, 241, 246, 299, 359, 363, 369, 536]}, "(ζ, ζ, 0)": {"ζ = 0": [0, 0, 0, 240, 240, 295, 295, 371, 557], "ζ = 1/8*": [112, 114, 154, 260, 272, 281, 300, 352, 543], "ζ = 1/4": [183, 209, 225, 293, 302, 328, 330, 340, 522], "ζ = 3/8*": [195, 268, 287, 294, 310, 328, 366, 381, 522], "ζ = 1/2": [193, 290, 290, 301, 314, 314, 396, 396, 526]}, "(0, 0, ζ)": {"ζ = 0": [0, 0, 0, 240, 240, 295, 295, 371, 557], "ζ = 1/8*": [39, 39, 76, 239, 239, 294, 294, 371, 553], "ζ = 1/4*": [76, 76, 148, 238, 238, 293, 293, 365, 546], "ζ = 3/8*": [104, 104, 210, 236, 236, 290, 290, 348, 540], "ζ = 1/2": [115, 115, 235, 235, 241, 288, 288, 333, 539]}}, "density_of_states": {"bin_width_cm-1": 40, "percent_of_modes": [0, 0, 1, 4, 12, 8, 15, 19, 16, 12, 1, 0, 5, 6]}, "mean_frequency_cm-1": 304, "mean_frequency_by_element_cm-1": {"Fe": 250, "Si": 330}, "debye_temperature_of_the_mean_frequency_K": 583, "widest_gap_cm-1": 82, "branch_groups": [{"branches": 8, "range_cm-1": [0, 423], "kinetic_energy_percent": {"Si": 63, "Fe": 37}}, {"branches": 1, "range_cm-1": [505, 557], "kinetic_energy_percent": {"Si": 96}}], "zero_point_energy_meV_per_atom": 56.5, "vibrational_free_energy_meV_per_atom": {"50 K": 56, "100 K": 56, "200 K": 48, "298 K": 32, "600 K": -55, "1000 K": -228}, "vibrational_entropy_J_per_K_mol_atoms": {"50 K": 0.4, "100 K": 3.1, "200 K": 11.7, "298 K": 19.3, "600 K": 35.0, "1000 K": 47.4}, "isochoric_heat_capacity_J_per_K_mol_atoms": {"50 K": 1.4, "100 K": 7.6, "200 K": 16.9, "298 K": 20.7, "600 K": 23.8, "1000 K": 24.5}, "isochoric_specific_heat_at_298_K_J_per_g_K": 0.554, "mean_on_site_force_constant_N_per_m": {"Fe": 232, "Si": 198}, "rms_displacement_along_one_axis_at_298_K_Å": {"Fe": 0.058, "Si": 0.062}, "rms_displacement_along_one_axis_at_0_K_Å": {"Fe": 0.037, "Si": 0.045}, "rms_displacement_by_axis_at_298_K_Å": {"Fe": {"c": 0.064, "perpendicular to c": 0.055}, "Si": {"c": 0.055, "perpendicular to c": 0.066}}}, "measured": ["Measured on FeSi2 (Cmce): Debye temperature 613 K (calorimetric).", "Measured on FeSi2 (beta, Cmce): Debye temperature 618 K (from Mössbauer f-factor, 300-850 K, Mössbauer spectroscopy).", "Measured on FeSi2 (Cmce): heat capacity 15.8 cal/(mol K) (293 K).", "Measured on FeSi2 (Cmce): heat capacity 66.15 J/(mol K) (293 K).", "Measured on FeSi2 (β-lebeauite, Cmce): standard entropy 13.3 cal/(mol K), or 18.5 J/(K·mol of atoms) (298 K).", "Measured on FeSi2 (β-lebeauite, Cmce): standard entropy 13.3 cal/(mol K) (298 K)."], "ground_state": {"method": "r²SCAN", "program": "dft", "energy_above_hull_meV_per_atom": 71, "magnetic_order": "ferromagnetic", "kind_of_order_is_decided_in_this_method": false}, "notes_on_the_results": {"notes": ["The zone's boundary is listed only where a wave doubles the cell. The softest mode there has 51% of its kinetic energy on Fe and 49% on Si, and moves the atoms mostly perpendicular to c.", "The forces are those of its calculated ferromagnetic order at 0 K.", "The remaining notes are on the crystal's structure and ground state.", "The crystal lies 71 meV per atom above another structure of this formula, a measured one (COD 2106045) in space group Cmce.", "The magnetic order is undecided, since the lowest states are too close to rank with confidence. DFT often gives a metal weak moments that the real one lacks, so this one's may not be real."]}, "run_times": {"this_property": ["r²SCAN single point (3 atoms, 4,096 k-points, spin-polarised): 16 s on 4 vCPUs (AMD EPYC).", "r²SCAN single point, 15 runs (spin-polarised): from 23 s (3 atoms, 4,096 k-points) to 1.9 min (12 atoms, 1,024 k-points) on 16 vCPUs (AMD EPYC), summing to 14 min.", "r²SCAN single point, 7 runs (12 atoms, 1,024 k-points, spin-polarised): 3.6 to 5.7 min each on 16 vCPUs (AMD EPYC), summing to 28 min.", "phonopy, phonon spectrum and thermal properties from given force constants (3 atoms): 2 s on 4 vCPUs (AMD EPYC).", "phonopy, phonon density of states from given force constants (3 atoms): 2 s on 4 vCPUs (Intel Xeon).", "phonopy, phonon dispersion from given force constants (3 atoms): 2 s on 4 vCPUs (Intel Xeon).", "Together these used 11 vCPU-hours."]}}